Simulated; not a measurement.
{"formula": "Cs2LiSmBr6", "space_group": "Fm-3m", "property": "band gap", "method": {"name": "HSE06, without phonons or spin–orbit coupling", "program": "our DFT code"}, "notes": ["Real 4f levels can lie within the gap, and absorb light below it.", "The remaining notes are on the crystal's structure and ground state.", "Sm is calculated as trivalent, with its 4f electrons held in the core, so their moment and levels are left out. Its PAW file is pslibrary's, regenerated with an added f projector that was set by agreement with VASP.", "Sm's empty 4f level may really lie below the conduction band, and narrow the gap."], "values": {"band_gap_eV": 5.19, "gap_type": "direct", "valence_top_at": "Γ", "conduction_bottom_at": "Γ", "least_direct_gap_eV": 5.19}, "structure": {"cell": {"a": 11.049}, "sites": [["Cs", "8c", 0.25, 0.25, 0.25], ["Li", "4a", 0, 0, 0], ["Sm", "4b", 0.5, 0.5, 0.5], ["Br", "24e", 0.2445, 0, 0]], "relaxed_in": "r²SCAN+rVV10", "starting_structure": "a calculated one from the Open Quantum Materials Database"}, "ground_state": {"method": "r²SCAN+rVV10", "program": "our DFT code", "energy_above_hull_meV_per_atom": 0, "band_gap_eV": 4.47, "magnetic_order_without_4f_moments": "none"}, "notes_on_the_results": {"on_the_method": {"known_error": "In our tests on ten ionic halides to which it gave 4 to 6 eV, HSE06 was 1.1 to 2.6 eV narrower than the measured band gap."}}, "run_times": {"this_property": ["Our DFT code, HSE06 single point with band energies (10 atoms, 16 k-points, bands at 2 k-points): 44 s on 16 vCPUs (Intel Xeon)."]}}